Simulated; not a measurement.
{"formula": "CaLa2Mg3", "space_group": "P4/mmm", "property": "dilute substitutional solute", "of": {"solute": "Al"}, "method": {"name": "r²SCAN supercell, relaxed in a fixed cell and corrected for its strain", "program": "dft", "known_error": "In pure non-magnetic metals, plain r²SCAN missed 22 measured heats of solution by 0.13 eV on average and up to 0.5, 32 changes of volume by 0.6 Å³ and up to 3.8, with transition metals' the worst, and 18 bindings with a vacancy by 0.07 eV and up to 0.2, and all three heats at saturation were 0.3 to 0.7 eV too high; no compound was checked."}, "notes": ["One atom of Al took the place of one of Mg or La or Ca in a supercell of 48 atoms that repeats every 11.3 Å, and the atoms were relaxed in the fixed cell. Each of four unlike sites was calculated.", "An element's sites are numbered in the order in which the structure lists them."], "values": {"replaces": "Mg", "site": ["Mg", "1d", 0.5, 0.5, 0.5], "heat_of_solution_from_its_element_eV": -0.76, "chemical_potential_of_the_replaced_atom_for_that_heat_from_its_element_eV": -0.23, "heat_of_solution_at_saturation_eV": 0.17, "change_of_volume_Å3_per_solute_atom": -9.5}, "structure": {"cell": {"a": 3.988, "c": 11.915}, "sites": [["Ca", "1a", 0, 0, 0], ["La", "2g", 0, 0, 0.3376], ["Mg", "1d", 0.5, 0.5, 0.5], ["Mg", "2h", 0.5, 0.5, 0.1674]], "relaxed_in": "r²SCAN", "starting_structure": "a calculated one from the Alexandria database"}, "ground_state": {"method": "r²SCAN", "program": "dft", "energy_above_hull_meV_per_atom": 14, "magnetic_order": "none"}, "notes_on_the_results": {"notes": ["Its heat of solution on Mg1 is −0.76 eV, counted from fcc Al (space group Fm-3m), so dissolving it gives off heat. That is for the growth of the host that favours the solute most, with a chemical potential, counted from the element at 0 K, of −0.23 eV for Mg, in equilibrium with elemental Ca, solid LaMg from the Materials Project and solid CaLaMg₂ from the Materials Project. The heat would be −0.61 eV on Mg2, 0.72 eV on La and 0.76 eV on Ca, in the growth that favours each. At saturation the heat on Mg1 is 0.17 eV, with chemical potentials, counted from the elements at 0 K, of −0.91 eV for Al and −0.20 eV for Mg, in equilibrium with solid LaMg from the Materials Project, solid CaLaMg₂ from the Materials Project, solid LaMg₂ from the Materials Project and solid CaLaAl from OQMD. That heat depends on how stable solid CaLaAl really is, for which only a predicted structure was used. The higher the heat at saturation, the less dissolves.", "With the Al on Mg1, relaxing moves the nearest atoms: 8 La by 0.08 Å inwards; 6 Mg by 0.06 Å outwards on average. The Al stays on the site, and as nearest neighbours has 8 La at 3.34 Å and 6 Mg at 4.03 Å. By the cell's stress and the host's bulk modulus, each atom of Al would shrink the crystal by 9.5 Å³, or 30% of a mean atom's volume. This state has no moments, and no run started with one on the solute.", "On Mg2 the Al would change the volume by −12.1 Å³, and has 4 Ca at 3.35 Å, 4 La at 3.36 Å and 6 Mg at 4.04 to 4.07 Å. On La it would change the volume by −28.0 Å³, and has 8 Mg at 3.16 Å, 5 La at 3.80 to 3.91 Å and 1 Ca at 4.20 Å. On Ca it would change the volume by −30.0 Å³, and has 8 Mg at 3.16 Å, 4 Ca at 4.00 Å and 2 La at 4.01 Å.", "No site between the atoms was calculated. Each cell was relaxed again after the Al had been pushed 0.3 Å off its place, so that no symmetry could hold it. That gained no more than 0.02 eV. A lower form may still have been missed. Zero-point motion and the entropy of vibrations are left out."]}, "run_times": {"this_property": ["Choice of a supercell: 2 s on 16 vCPUs (Intel Xeon).", "r²SCAN single point, 3 runs (6 atoms, 1,000 k-points): 19 to 25 s each on 4 vCPUs (Intel Xeon), summing to 69 s.", "r²SCAN single point, 4 runs (48 atoms, 5×5×5 k-mesh): 57 s to 1.9 min each on 16 vCPUs (Intel Xeon), summing to 5.8 min.", "r²SCAN relaxation in a fixed cell, 12 runs (48 atoms, 3×3×3 k-mesh): from 22 s (4 steps) to 3.8 min (5 steps) on 16 vCPUs, summing to 16 min.", "Together these used 5.8 vCPU-hours.", "Its runs, timed or not, include those on the perfect crystal, but not any shared ones behind its elements' energies and its competing phases."]}}